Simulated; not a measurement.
{"film": "amorphous SrTiO₃", "guest": "Fe", "method": "Plane-wave PAW DFT in our DFT code, at Γ, in fixed periodic cells with one added atom of the guest. Many starts were proposed by a learned potential, and r²SCAN found every structure here, with a cutoff of 330 eV, coarse grids and a held total spin. Energies are single points at those structures, with a free spin and the program's search for lower electronic states, in r²SCAN, r²SCAN+rVV10 and PBEsol at 570 eV, and in HSE06 and DD-PBE0 at 510 eV. (The cutoffs are smooth, and the program's warnings quote their upper ends, 10% higher.) Another method may prefer another site, spin or path than r²SCAN's. DD-PBE0 is PBE0 with 1/ε∞ of exact exchange, here 0.26. A full shell with a wide gap was tested for a magnetic state only in r²SCAN. There is no spin–orbit coupling, and no thermal or zero-point term. A cell's highest filled and lowest empty Kohn–Sham levels are given where they lie at the guest, shifted for its images, which can put them outside the gap.", "cells": "The film is modelled by 6 periodic cells, with no surface, which were chosen from 8 for a low energy and a wide gap. First the learned potential PET-MAD-S 1.6 quenched them from the melt at a median rate of about 60 K/ps, with springs to keep hot anions from pairing. r²SCAN, in an earlier build of our DFT code, then aged each by keeping whichever of over 100 local disturbances lowered it, and r²SCAN+rVV10 relaxed it to zero stress. This record uses 2 of them.", "check_against_measurements": "We found no measured energy of solution or charge level to check these against. Ten ions' bonds in silica, two silicate glasses and As₂Se₃ were a mean of 3.7% from those in X-ray absorption, and mostly too long, which missed our mark of 3%. The measured ions have compensating charges nearby, which these lack, and six are in a glass of another composition.", "known_errors": "Cells scatter by a median 0.14 eV, and in 10 trials another seed's first search moved the stablest energy by a mean of 0.15 eV (each about 6% of a typical one), and at worst by 0.65 eV. In cells four times as large, 9 energies at charge +1 moved by a mean of 0.02 eV (about 1%), 16 at +2 by 0.10 eV (2%), and 10 at higher charges by 0.25 eV (5%), and at worst by 0.53 eV. About a tenth of charged sites have a potential that is centred away from the guest, and can be further off. VASP's r²SCAN, at the same structures, differed from 21 energies of solution by a mean of 0.04 eV (1.5%). A search twice as hard found a site over 0.1 eV lower for 16 of 81 charges, and ended that much higher for 3. Real films have rarer and deeper sites, and other defects, than a few small cells do, and their density may differ.", "film_alone": {"atoms_in_a_cell": {"O": 63, "Sr": 21, "Ti": 21}, "density_g_per_cm3": 4.22, "r²SCAN_permittivity_at_Γ_as_a_median_of_three_cells": {"static": 15.32, "optical": 3.8}, "gap_at_Γ_eV": {"r²SCAN": 3.57, "r²SCAN+rVV10": 3.56, "PBEsol": 3.17, "HSE06": 4.8, "DD-PBE0": 5.67}}, "definitions": "An energy of solution is that of moving one atom from its own crystal (ferromagnetic bcc Fe, relaxed in each semilocal method on a dense mesh), or from the vacuum, to the lowest site found in a cell. Any electrons go to or from the middle of that method's gap. A real contact sets another Fermi level, and each eV higher adds the charge × 1 eV, so a negative energy needn't mean that the metal dissolves. A charge is the whole cell's, and needn't be the guest's oxidation state. Its images are corrected by Kumagai and Oba's scheme. Charges from −1 to +3 were tried. A learned potential relaxed over 100 starts in a cell, in its voids and its bonds, and at each charge r²SCAN relaxed the lowest few and some others. In cell 1 r²SCAN also started from low sites found there for Ru, Au and Ir. In cell 2 r²SCAN also started from low sites found there for Rh, Ir and Au. The guest replaces no atom, so a slow reaction with the film could end lower. A charge has values only if r²SCAN leaves no loose electron, hole or spin in the film in at least half of the cells, though the film's own bonds may take up or give a pair of electrons. A level under 0 or over the gap lies in a band. Two of the film's atoms count as bonded up to 0.33 Å over their covalent radii's sum, unless both are Si, Ge, B or P and they share two or more N, O or C neighbours. A bond is listed as broken or made only if their distance also changes by over 0.5 Å, and a metal's contacts with metals, Si or Ge aren't listed.", "stablest_charge_at_mid-gap": {"r²SCAN": "+2", "r²SCAN+rVV10": "+2", "PBEsol": "+2", "HSE06": "+2", "DD-PBE0": "+2"}, "its_mean_energy_of_solution_eV": {"from_its_crystal": {"r²SCAN": -0.42, "r²SCAN+rVV10": -0.49, "PBEsol": 0.55}, "from_the_free_atom": {"r²SCAN": -5.04, "r²SCAN+rVV10": -5.38, "PBEsol": -5.11, "HSE06": -4.64, "DD-PBE0": -4.68}}, "references'_moments_μB": {"the_free_atom": 4.0, "an_atom_of_its_crystal": {"r²SCAN": 2.6, "r²SCAN+rVV10": 2.6, "PBEsol": 2.1}}, "mean_charge_levels_over_the_valence_edge_eV": {"r²SCAN": {"+3/+2": 1.65, "+2/+1": 2.77, "+1/0": 3.22, "0/−1": 3.27}, "r²SCAN+rVV10": {"+3/+2": 1.64, "+2/+1": 2.77, "+1/0": 3.22, "0/−1": 3.26}, "PBEsol": {"+3/+2": 1.56, "+2/+1": 2.02, "+1/−1": 2.78}, "HSE06": {"+3/+2": 2.23, "+2/+1": 3.85, "+1/0": 3.98, "0/−1": 4.23}, "DD-PBE0": {"+3/+2": 2.66, "+2/+1": 4.34, "+1/0": 4.42, "0/−1": 4.69}}, "methods_agree_on": {"the_stablest_charge": true, "the_sign_from_its_crystal": false, "the_sign_from_the_free_atom": true}, "by_charge": {"−1": {"mean_from_its_crystal_eV": {"r²SCAN": 3.5, "r²SCAN+rVV10": 3.41, "PBEsol": 3.37}, "mean_from_the_free_atom_eV": {"r²SCAN": -1.13, "r²SCAN+rVV10": -1.48, "PBEsol": -2.29, "HSE06": 0.22, "DD-PBE0": 0.26}, "r²SCAN_lowest_sites": {"cell 1": {"from_its_crystal_eV": 3.44, "charge_correction_in_that_eV": 0.08, "film's_bonds_changed": {"broken": {"Sr–O": 3}, "made": {"Sr–O": 3, "Ti–O": 1}}, "neighbours_Å": "O 1.81, O 1.88, O 2.13, Ti 2.45, Ti 2.47", "guest's_Bader_charge_e": 0.52, "cell's_moment_μB": 1.0, "guest's_Hirshfeld_moment_μB": 2.33, "highest_filled_level": {"over_the_film's_valence_edge_eV": 2.88, "share_on_the_guest": 0.19}, "atoms_within_3.6_Å_of_the_guest_xyz": "O -0.90 -1.32 -0.85; O 1.06 1.52 0.30; O 0.46 -0.46 2.03; Ti 1.90 0.54 -1.44; Ti -0.76 -2.09 1.08; O -2.07 -0.58 1.51; Ti -0.35 2.64 -0.31; Ti 2.16 0.22 1.84; O 3.23 -0.16 0.24; O 0.80 -3.10 1.04; O 2.26 -1.03 -2.29; O -1.49 2.55 -1.73; O -1.28 3.06 1.30"}, "cell 2": {"from_its_crystal_eV": 3.55, "charge_correction_in_that_eV": 0.04, "film's_bonds_changed": {"broken": {"Sr–O": 3, "Ti–O": 1}, "made": {"Sr–O": 3}}, "neighbours_Å": "O 1.88, O 1.96, O 2.06, O 2.21, Ti 2.35, Ti 2.41", "guest's_Bader_charge_e": 0.78, "cell's_moment_μB": 1.0, "guest's_Hirshfeld_moment_μB": 2.48, "atoms_within_3.6_Å_of_the_guest_xyz": "O -1.76 -0.62 -0.21; O 0.86 -0.88 -1.52; O 1.79 0.01 1.01; O -0.32 1.81 1.24; Ti 0.40 -0.23 2.30; Ti -2.02 0.84 1.02; O -1.55 -0.19 2.70; O 0.84 1.91 -2.42; Ti 1.23 0.16 -2.98; O -2.67 2.00 -0.46; O 0.60 -2.06 2.68; Sr -0.24 3.42 -0.47; Sr -1.93 -2.91 -0.76"}}}, "0": {"mean_from_its_crystal_eV": {"r²SCAN": 2.0, "r²SCAN+rVV10": 1.93, "PBEsol": 2.19}, "mean_from_the_free_atom_eV": {"r²SCAN": -2.62, "r²SCAN+rVV10": -2.95, "PBEsol": -3.47, "HSE06": -1.61, "DD-PBE0": -1.59}, "r²SCAN_lowest_sites": {"cell 1": {"from_its_crystal_eV": 2.08, "film's_bonds_changed": {"broken": {"Sr–O": 1, "Ti–O": 1}, "made": {"Ti–O": 1}}, "neighbours_Å": "O 1.91, O 1.92, O 1.96, O 2.21, Ti 2.48", "guest's_Bader_charge_e": 0.97, "cell's_moment_μB": 2.0, "guest's_Hirshfeld_moment_μB": 2.95, "atoms_within_3.6_Å_of_the_guest_xyz": "O -1.20 -0.43 -1.42; O 1.72 0.78 -0.29; O -1.50 -0.05 1.26; O 1.21 -1.84 -0.01; Ti 0.55 2.27 -0.83; Ti -1.78 1.77 1.41; Ti 2.68 -0.94 0.60; O -1.14 2.67 -0.19; Sr -0.13 -1.82 2.43; Sr 0.51 -2.01 -2.41; Ti -1.39 0.68 -2.85; O 2.19 -0.69 2.31; O 0.08 1.96 -2.63; Sr 1.80 1.64 2.53; O 1.38 3.22 0.71"}, "cell 2": {"from_its_crystal_eV": 1.93, "film's_bonds_changed": {"broken": {"Sr–O": 3, "Ti–O": 1}, "made": {"Sr–O": 2}}, "neighbours_Å": "O 1.88, O 1.97, O 2.04, O 2.22, Ti 2.35, Ti 2.42", "guest's_Bader_charge_e": 0.77, "cell's_moment_μB": 2.0, "guest's_Hirshfeld_moment_μB": 2.47, "highest_filled_level": {"over_the_film's_valence_edge_eV": 2.86, "share_on_the_guest": 0.62}, "atoms_within_3.6_Å_of_the_guest_xyz": "O -1.76 -0.61 -0.21; O 0.82 -0.91 -1.54; O 1.78 -0.01 1.00; O -0.32 1.81 1.25; Ti 0.39 -0.26 2.30; Ti -2.02 0.84 1.03; O -1.56 -0.21 2.71; O 0.84 1.89 -2.42; Ti 1.23 0.13 -2.98; O -2.67 2.01 -0.45; O 0.60 -2.08 2.68; Sr -0.24 3.42 -0.47; Sr -1.79 -2.91 -0.61"}}}, "+1": {"mean_from_its_crystal_eV": {"r²SCAN": 0.57, "r²SCAN+rVV10": 0.49, "PBEsol": 0.98}, "mean_from_the_free_atom_eV": {"r²SCAN": -4.06, "r²SCAN+rVV10": -4.39, "PBEsol": -4.68, "HSE06": -3.19, "DD-PBE0": -3.18}, "r²SCAN_lowest_sites": {"cell 1": {"from_its_crystal_eV": 0.61, "charge_correction_in_that_eV": 0.1, "film's_bonds_changed": {"broken": {"Sr–O": 1, "Ti–O": 1}, "made": {"Ti–O": 1}}, "neighbours_Å": "O 1.90, O 1.92, O 1.96, O 2.23, Ti 2.47", "guest's_Bader_charge_e": 0.98, "cell's_moment_μB": 3.0, "guest's_Hirshfeld_moment_μB": 2.96, "highest_filled_level": {"over_the_film's_valence_edge_eV": 2.13, "share_on_the_guest": 0.66}, "atoms_within_3.6_Å_of_the_guest_xyz": "O -1.19 -0.43 -1.43; O 1.72 0.79 -0.27; O -1.50 -0.04 1.26; O 1.25 -1.85 -0.02; Ti 0.52 2.27 -0.83; Ti -1.79 1.78 1.42; Ti 2.68 -0.90 0.61; O -1.14 2.69 -0.17; Sr -0.13 -1.81 2.44; Sr 0.51 -1.99 -2.42; O 2.18 -0.66 2.32; Ti -1.40 0.68 -2.85; O 0.06 1.98 -2.62; Sr 1.79 1.67 2.51"}, "cell 2": {"from_its_crystal_eV": 0.52, "charge_correction_in_that_eV": 0.11, "film's_bonds_changed": "none", "neighbours_Å": "O 1.95, O 2.04, O 2.09, O 2.10, O 2.23", "guest's_Bader_charge_e": 1.16, "cell's_moment_μB": 3.0, "guest's_Hirshfeld_moment_μB": 3.15, "highest_filled_level": {"over_the_film's_valence_edge_eV": 2.52, "share_on_the_guest": 0.57}, "atoms_within_3.6_Å_of_the_guest_xyz": "O 0.32 -1.56 -1.13; O 1.48 -0.44 1.33; O -1.50 -1.05 1.01; O 0.49 1.27 -1.60; O -0.73 1.33 1.64; Ti -0.03 -0.71 2.45; Ti 0.85 -0.42 -2.50; Ti -2.47 0.51 1.65; Sr -0.59 3.15 0.00; O -3.06 1.37 0.05; Sr 3.45 -0.06 -0.18"}}}, "+2": {"mean_from_its_crystal_eV": {"r²SCAN": -0.42, "r²SCAN+rVV10": -0.49, "PBEsol": 0.55}, "mean_from_the_free_atom_eV": {"r²SCAN": -5.04, "r²SCAN+rVV10": -5.38, "PBEsol": -5.11, "HSE06": -4.64, "DD-PBE0": -4.68}, "r²SCAN_lowest_sites": {"cell 1": {"from_its_crystal_eV": -0.61, "charge_correction_in_that_eV": 0.31, "film's_bonds_changed": {"broken": {"Sr–O": 9}, "made": {"Sr–O": 6}}, "neighbours_Å": "O 1.99, O 2.00, O 2.00, O 2.05", "guest's_Bader_charge_e": 1.34, "cell's_moment_μB": 4.0, "guest's_Hirshfeld_moment_μB": 3.56, "highest_filled_level": {"over_the_film's_valence_edge_eV": 1.36, "share_on_the_guest": 0.87}, "atoms_within_3.6_Å_of_the_guest_xyz": "O -1.74 0.46 -0.85; O 1.81 -0.77 0.34; O -0.09 0.74 1.86; O 0.11 -0.91 -1.84; Ti -1.40 0.14 -2.72; Ti 1.97 -2.50 -0.33; Ti -0.74 -0.46 3.11; O 0.43 -3.25 0.22; O -1.66 -1.73 2.27; Sr -1.61 -2.71 -1.08; Ti 1.60 -0.41 -3.10"}, "cell 2": {"from_its_crystal_eV": -0.23, "charge_correction_in_that_eV": 0.41, "film's_bonds_changed": "none", "neighbours_Å": "O 1.95, O 1.97, O 1.99, O 2.11, O 2.23", "guest's_Bader_charge_e": 1.4, "cell's_moment_μB": 4.0, "guest's_Hirshfeld_moment_μB": 3.52, "highest_filled_level": {"over_the_film's_valence_edge_eV": 1.66, "share_on_the_guest": 0.72}, "lowest_empty_level": {"over_the_film's_valence_edge_eV": 2.67, "share_on_the_guest": 0.48}, "atoms_within_3.6_Å_of_the_guest_xyz": "O 1.40 -0.44 1.29; O 0.35 -1.52 -1.19; O -1.43 -1.02 0.94; O 0.50 1.24 -1.63; O -0.70 1.32 1.66; Ti -0.05 -0.73 2.57; Ti 0.91 -0.41 -2.55; Ti -2.46 0.51 1.66; Sr -0.56 3.16 0.02; O -3.03 1.36 0.08; Sr 3.50 -0.09 -0.16"}}}, "+3": {"mean_from_its_crystal_eV": {"r²SCAN": -0.29, "r²SCAN+rVV10": -0.35, "PBEsol": 0.57}, "mean_from_the_free_atom_eV": {"r²SCAN": -4.92, "r²SCAN+rVV10": -5.23, "PBEsol": -5.09, "HSE06": -4.47, "DD-PBE0": -4.51}, "r²SCAN_lowest_sites": {"cell 1": {"from_its_crystal_eV": -0.48, "charge_correction_in_that_eV": 0.96, "film's_bonds_changed": {"broken": {"Sr–O": 1}, "made": {"Sr–O": 1}}, "neighbours_Å": "O 1.85, O 1.85, O 1.90, O 1.93", "guest's_Bader_charge_e": 1.66, "cell's_moment_μB": 5.0, "guest's_Hirshfeld_moment_μB": 3.9, "highest_filled_level": {"over_the_film's_valence_edge_eV": -0.44, "share_on_the_guest": 0.32}, "lowest_empty_level": {"over_the_film's_valence_edge_eV": 1.92, "share_on_the_guest": 0.76}, "atoms_within_3.6_Å_of_the_guest_xyz": "O 0.46 1.44 -1.05; O 1.20 -0.82 1.15; O -1.16 0.36 1.46; O -0.57 -1.31 -1.30; Ti 0.16 -0.51 2.77; Ti -2.07 -0.50 -2.12; Sr -1.89 2.34 0.24; Sr 1.08 -0.44 -3.02; O -3.03 0.53 -1.03; Sr 1.59 -2.88 -0.20; Ti 2.15 2.61 -0.68; O 1.73 2.87 1.00"}, "cell 2": {"from_its_crystal_eV": -0.09, "charge_correction_in_that_eV": 0.89, "film's_bonds_changed": {"made": {"Sr–O": 1}}, "neighbours_Å": "O 1.90, O 1.93, O 1.94, O 2.00, O 2.08", "guest's_Bader_charge_e": 1.76, "cell's_moment_μB": 5.0, "guest's_Hirshfeld_moment_μB": 3.98, "highest_filled_level": {"over_the_film's_valence_edge_eV": -0.23, "share_on_the_guest": 0.33}, "lowest_empty_level": {"over_the_film's_valence_edge_eV": 1.65, "share_on_the_guest": 0.75}, "atoms_within_3.6_Å_of_the_guest_xyz": "O 1.37 -0.48 1.23; O 0.35 -1.44 -1.24; O -1.38 -1.05 0.86; O 0.47 1.15 -1.56; O -0.66 1.28 1.49; Ti -0.06 -0.78 2.58; Ti 0.96 -0.39 -2.66; Ti -2.49 0.49 1.59; Sr -0.59 3.24 -0.02; O -3.06 1.34 0.03; Sr 3.50 -0.13 -0.21"}}}}, "doubts": ["Some of these results are doubtful; see the notes after them."], "notes_on_the_results": {"doubts": ["At charge −1 in cell 1, the program questions the state or energy in HSE06 and DD-PBE0 (changed_orbitals).", "At charge −1 in cell 2, in r²SCAN, r²SCAN+rVV10, PBEsol, HSE06 and DD-PBE0, an electron lies in the film, away from the guest.", "At charge −1 in cell 2, the state in r²SCAN, r²SCAN+rVV10, PBEsol, HSE06 and DD-PBE0 has a moment of about 1 μB, but the structure was found with 3.", "At charge −1 in cell 2, the program questions the state or energy in HSE06 and DD-PBE0 (changed_orbitals).", "At charge 0 in cell 1, in r²SCAN, r²SCAN+rVV10, PBEsol, HSE06 and DD-PBE0, an electron lies in the film, away from the guest.", "At charge 0 in cell 2, the program questions the state or energy in HSE06 and DD-PBE0 (changed_orbitals)."]}, "run_times": ["the guest's starting places, by geometry alone, 2 runs: 7 to 8 s each on 4 vCPUs (AMD EPYC 9755).", "relaxations with a learned potential, and not DFT, 20 runs (106 atoms): 3 to 13 s each on one shared H100.", "relaxations at each charge, in r²SCAN at the searches' cutoff, in our DFT code, 2 runs (106 atoms): 356 s each on one H100.", "relaxations at each charge, in r²SCAN at the searches' cutoff, in our DFT code, 11 runs (106 atoms): 1,539 to 3,533 s each on 4 vCPUs (AMD EPYC 9755).", "single points in r²SCAN, then r²SCAN+rVV10, then PBEsol, with the search for lower states, in our DFT code, 12 runs (105 to 106 atoms): 117 to 820 s each on 8 vCPUs (AMD EPYC, AMD EPYC 9755).", "single points in HSE06, then DD-PBE0, with the search for lower states, in our DFT code, 2 runs (105 atoms): 17 to 21 s each on one H200.", "relaxations of the film with the guest taken out, in r²SCAN at the searches' cutoff, in our DFT code, 2 runs (105 atoms): 575 to 701 s each on 4 vCPUs (AMD EPYC 9755).", "single points in r²SCAN, with the search for lower states, in our DFT code (105 atoms): 346 s on 8 vCPUs (AMD EPYC 9755).", "single points in HSE06, then DD-PBE0, with the search for lower states, in our DFT code, 10 runs (106 atoms): 31 to 69 s each on one H100.", "the free atom in r²SCAN, in our DFT code (1 atoms): 56 s on 8 vCPUs (AMD EPYC).", "the free atom in r²SCAN+rVV10, in our DFT code (1 atoms): 90 s on 8 vCPUs (AMD EPYC).", "the free atom in PBEsol, in our DFT code (1 atoms): 75 s on 8 vCPUs (AMD EPYC).", "the free atom in HSE06, in our DFT code (1 atoms): 60 s on 8 vCPUs (AMD EPYC).", "the free atom in DD-PBE0, in our DFT code (1 atoms): 126 s on 8 vCPUs (AMD EPYC 9755).", "the guest's own crystal, relaxed in r²SCAN, in our DFT code (1 atoms): 8 s on 8 vCPUs (AMD EPYC).", "the guest's own crystal, relaxed in r²SCAN+rVV10, in our DFT code (1 atoms): 10 s on 8 vCPUs (AMD EPYC).", "the guest's own crystal, relaxed in PBEsol, in our DFT code (1 atoms): 7 s on 8 vCPUs (AMD EPYC)."]}